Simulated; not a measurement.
{"formula": "Cs5AuI4", "space_group": "I4/m", "property": "spin–orbit splittings at the band edges", "method": {"name": "r²SCAN with spin–orbit coupling", "program": "dft", "known_error": "In our tests on 11 semiconductors with no atom heavier than tellurium, r²SCAN's split-off energies were typically 5% under the measured ones (in Carrier and Wei, arXiv:cond-mat/0403409), while its gaps are usually too narrow, and its spin splittings have had only one test against measurement (Sakano et al., arXiv:1205.3005)."}, "notes": ["The bands, and so the gap, were made self-consistent with spin–orbit coupling, with no atom moved.", "The crystal has an inversion, which with time reversal keeps every level twofold, so no band's spins are split.", "Coordinates of k are in the reciprocal axes of the conventional cell.", "The remaining notes are on the crystal's structure and ground state.", "In our tests on compounds of Rh, Ir, Pd, Pt or Au with oxygen or a halogen, the gap in r²SCAN+rVV10 was typically 30 to 50% narrower than HSE06's, which may itself be too wide.", "With spin–orbit coupling a gap in r²SCAN+rVV10 is usually too narrow, so it needn't be nearer the real one than the gap without."], "structure": {"cell": {"a": 11.968, "c": 7.595}, "sites": [["Cs", "2a", 0, 0, 0], ["Cs", "8h", 0.2117, 0.4029, 0], ["Au", "2b", 0, 0, 0.5], ["I", "8h", 0.0948, 0.6985, 0]], "relaxed_in": "r²SCAN+rVV10", "starting_structure": "a calculated one from the Alexandria database"}, "values": {"r²SCAN_gap_without_the_coupling_eV": 3.89, "r²SCAN_gap_with_the_coupling_eV": 3.77, "valence_top_at": "zone-boundary point k = (0.5, 0.5, 0.5)", "conduction_bottom_at": "near k = (0.04, 0.02, 0.48)", "valence_spin_splitting_meV": 0, "valence_spin_splitting_coefficient_α_eV_Å": 0, "conduction_spin_splitting_meV": 0, "conduction_spin_splitting_coefficient_α_eV_Å": 0}, "ground_state": {"method": "r²SCAN+rVV10", "program": "dft", "energy_above_hull_meV_per_atom": 61, "magnetic_order": "none"}, "notes_on_the_results": {"notes": ["Without the coupling, neither edge is a threefold level that lies clear of the other bands, so no split-off energy is given."]}, "run_times": {"this_property": ["r²SCAN single point, 2 runs (10 atoms): 9 s (3×3×3 k-mesh) and 16 s (96 k-points) on 4 vCPUs (Intel Xeon).", "r²SCAN single point with band energies, 2 runs (10 atoms, 3×3×3 k-mesh): 12 s (bands at 17 k-points) and 18 s (bands at 26 k-points) on 4 vCPUs (Intel Xeon).", "r²SCAN single point with band energies (10 atoms, 3×3×3 k-mesh, bands at 47 k-points): 6 s on 16 vCPUs (AMD EPYC).", "r²SCAN+SOC single point with band energies (10 atoms, 3×3×3 k-mesh, with a search for the band edges over many further k-points): 15 s on 16 vCPUs (Intel Xeon).", "Together these used 9.3 vCPU-minutes."]}}